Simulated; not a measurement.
{"formula": "ZnSiAsP", "space_group": "Cc", "property": "point defect", "of": {"defect": "interstitial H"}, "method": {"name": "HSE06 supercell at one k-point, with the atoms held where r²SCAN left them after a search in PBEsol, and corrected for its size", "program": "VASP 6.6.1, with our DFT code for the band gap and the permittivities, and pydefect 0.10.1 for the correction", "known_error": "Hydrogen's levels were 0.09 eV from measured ones on average in eight semiconductors."}, "notes": ["Charges from +1 to −1 were calculated, in a supercell of 48 atoms whose images lie 10.2 Å apart. There, at one mean-value k-point, away from Γ, VASP relaxed eleven defect structures with PBEsol, and then, with r²SCAN, the best at each charge that the defect held. A relaxation stops, often at its first step in the second functional, once it is predicted to gain under 4 meV more in the first or 8 meV in the second, and that gain is counted. One that runs out of steps may have up to 50 meV left. The size correction (after Kumagai and Oba) uses a static permittivity of 11.8 to 12.0 by axis.", "Only its likeliest places were calculated, so a lower one may have been missed. Only the nearest neighbours are listed, so longer bonds may be left out.", "The remaining notes are on the crystal's structure and ground state.", "The gap in r²SCAN is typically 20 to 30% too narrow, by our tests."], "values": {"host_band_gap_eV": 1.81, "stable_charges": [1, -1], "transition_levels": [{"charges": "+1/-1", "above_valence_band_eV": 1.07, "below_conduction_band_eV": 0.74}]}, "structure": {"cell": {"a": 7.771, "b": 7.766, "c": 6.576, "beta": 125.75}, "sites": [["Zn", "4a", 0, 0.1338, 0], ["Si", "4a", 0.0137, 0.3803, 0.4998], ["As", "4a", 0.1403, 0.1307, 0.7499], ["P", "4a", 0.1256, 0.3842, 0.2502]], "relaxed_in": "r²SCAN", "starting_structure": "a calculated one from the Open Quantum Materials Database"}, "ground_state": {"method": "r²SCAN", "program": "our DFT code", "energy_above_hull_meV_per_atom": 4, "magnetic_order": "none"}, "notes_on_the_results": {"notes": ["VASP then ran HSE06 on three of the defect's structures and on the perfect cell, with the atoms held. Those are the states that were stable in r²SCAN or might become so, and the hybrid hasn't tested any other charge. The valence-band top is the perfect cell's highest level, moved by r²SCAN's step from its k-point to the true top, and the gap of 1.8 eV is HSE06's by our DFT code.", "As the Fermi level rises through the gap, the defect's charge goes from +1 to −1. (+1/−1) lies 1.07 eV above the valence-band top and 0.74 eV below the conduction-band bottom. It takes more than one electron at once (negative U), and there the charge 0 lies 0.71 eV higher by a hydrogen-like estimate.", "Counting from the valence-band top, the study from r²SCAN's energies, in the same gap, has (+1/−1) at 1.02 eV.", "At a charge of +1, it has 1 P at 1.40 Å. At a charge of −1, it has 1 Si at 1.52 Å."]}, "run_times": {"this_property": ["Our DFT code, r²SCAN single point (8 atoms, 60 k-points): 10 s on 4 vCPUs (AMD EPYC).", "Our DFT code, HSE06 single point with band energies (8 atoms, 100 k-points, bands at 3 k-points): 83 s on 16 vCPUs (AMD EPYC).", "Our DFT code, r²SCAN single point with band energies (8 atoms, 128 k-points, bands at 4 k-points): 17 s on 4 vCPUs (AMD EPYC).", "Our DFT code, r²SCAN DFPT Γ-point phonons, permittivity and Born charges with their ground state (8 atoms, 128 k-points, 432-point k-mesh for the density and further k-points of its own for the field's response): 75 s on 16 vCPUs (AMD EPYC).", "pydefect, finite-size charge corrections, 13 runs: 2 to 3 s each on 4 vCPUs (AMD EPYC), summing to 28 s.", "Its runs, timed or not, include those on the perfect crystal, and the semilocal search for the defect's structures."]}}